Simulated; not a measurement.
{"formula": "HfCoPtZn", "space_group": "F-43m", "property": "Bader charges", "method": {"name": "r²SCAN, with Bader's analysis of the density", "program": "our DFT code", "known_error": "In our tests on over 100 crystals, our DFT code's and VASP's mean charges of an element differed by 0.01 e in the median, and by about 0.3 e at most, in perchlorates, where our DFT code's match a calculation with all the electrons."}, "notes": ["A Bader charge is not an oxidation state: in a salt it's usually smaller, and in an alloy it also counts how the atoms share the space.", "Our own script averages the atoms' charges, and gives any maximum of the density on a bond between two like atoms of a non-metal or metalloid to those atoms.", "Electrons between the atoms, as in an electride, count as an atom's unless the density has a maximum there.", "The values leave out spin–orbit coupling.", "The remaining notes are on the crystal's structure and ground state.", "r²SCAN puts the magnetic metals Cr, Fe and Co too low in energy beside many of their compounds, so one that has been made can seem unstable, most of all where that element is among its competing phases.", "r²SCAN can give a metal moments that are too large, or that the real one lacks, and can choose the wrong order."], "caution": "The crystal's structure or ground state is in some doubt; see the notes after the results.", "values": {"mean_charges_e": {"Hf": 1.73, "Co": -0.29, "Pt": -1.69, "Zn": 0.25}, "mean_basin_volumes_Å3": {"Hf": 12.4, "Co": 13.9, "Pt": 22.0, "Zn": 12.2}}, "structure": {"cell": {"a": 6.23}, "sites": [["Hf", "4a", 0, 0, 0], ["Co", "4c", 0.25, 0.25, 0.25], ["Pt", "4d", 0.75, 0.75, 0.75], ["Zn", "4b", 0.5, 0.5, 0.5]], "relaxed_in": "r²SCAN", "starting_structure": "a calculated one from the Alexandria database"}, "ground_state": {"method": "r²SCAN", "program": "our DFT code", "energy_above_hull_meV_per_atom": 27, "magnetic_order": "antiferromagnetic"}, "notes_on_the_results": {"notes": ["The remaining notes are on the crystal's structure and ground state.", "The crystal's relaxation moved far from the starting structure.", "The crystal's relaxation began in space group I-4m2 with 4 atoms in the primitive cell, and ended within 0.03 Å of the higher symmetry of space group F-43m."]}, "run_times": {"this_property": ["Our DFT code, r²SCAN single point with Bader charges (8 atoms, 1,944 k-points, spin-polarised): 91 s on 16 vCPUs (AMD EPYC)."]}}